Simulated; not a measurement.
{"formula": "Ba3SrN2F2", "space_group": "Cm", "property": "vacancy", "of": {"defect": "N vacancy", "site": ["N", "2a", 0.6103, 0, 0.8665], "charge": 0}, "method": {"name": "r²SCAN supercell, relaxed in a fixed cell", "program": "dft", "known_error": "In 25 pure metals the vacancy's energy was 0.3 eV from the measured one on average and up to 1.1 eV off, and five vacancies other than O's in compounds with a gap were 0.2 to 1.1 eV too low; no alloy or metallic compound was checked, and of magnetic compounds only two oxides, whose O vacancies were 0.3 and 0.9 eV too high."}, "notes": ["It is in a supercell of 64 atoms that repeats every 10.4 Å.", "In the compound the chemical potential of N is at most its element's, and wherever it is lower, the vacancy costs less by as much.", "This functional tends to spread electrons that may really be localised, with a distortion and a deep level, and no starting structure was made to localise a single one.", "Only the neutral defect was calculated, though in a crystal with a gap a charged one may cost less.", "An element's sites are numbered in the order in which the structure lists them.", "The remaining notes are on the crystal's structure and ground state.", "The gap in r²SCAN is typically 20 to 30% too narrow, by our tests."], "caution": "Some of these results are doubtful; see the notes after them.", "structure": {"cell": {"a": 13.252, "b": 3.918, "c": 6.832, "beta": 99.78}, "sites": [["Ba", "2a", 0, 0, 0], ["Ba", "2a", 0.2276, 0, 0.7363], ["Ba", "2a", 0.4973, 0, 0.4917], ["Sr", "2a", 0.7211, 0, 0.2358], ["N", "2a", 0.1115, 0, 0.3585], ["N", "2a", 0.6103, 0, 0.8665], ["F", "2a", 0.3428, 0, 0.1334], ["F", "2a", 0.8486, 0, 0.5698]], "relaxed_in": "r²SCAN", "starting_structure": "a calculated one, made by putting other elements into a structure from the Materials Project or the Crystallography Open Database and relaxing it with the learned potential PET-OMat"}, "values": {"formation_energy_with_its_atom_put_in_its_element_eV": 2.41, "the_same_with_no_atom_moved_eV": 2.99, "element_as": "N₂ molecules", "change_of_net_moment_muB": null}, "ground_state": {"method": "r²SCAN", "program": "dft", "energy_above_hull_meV_per_atom": 3, "magnetic_order": "none"}, "notes_on_the_results": {"notes": ["Of the sites that DFT relaxed, the cheapest is N2.", "Relaxing moves the nearest atoms: 5 Ba by 0.16 Å outwards on average; 1 Sr by 0.12 Å outwards.", "It has no moment in this cell, where both spins share an odd number of electrons equally, though a lone vacancy would have at least one unpaired. The crystal's gap in r²SCAN is 1.47 eV, and the vacancy leaves 2.0 electrons in it, about 0.9 eV above the valence band, and 1.0 electrons in the conduction band or near it. Electrons or holes crowd the band of so small a cell, and an estimate of that, 0.13 eV, has been taken off the energy. Even so, the vacancy's energy can lie 0.5 eV from a lone one's.", "A learned potential (PET-OMat) gave DFT its first guesses, and found no other low minimum by pushing the atoms around this vacancy. Also relaxed: N1, 0.09 eV higher (its largest move is Ba's 0.21 Å and its highest filled level lies about 1.6 eV above the valence band)."]}, "run_times": {"this_property": ["The learned potential PET-OMat, relaxations of a supercell with a vacancy (63 atoms, 2 defect positions): 63 s on 16 vCPUs (AMD EPYC).", "r²SCAN relaxation in a fixed cell, 4 runs (9 k-points): from 31 s (63 atoms, 4 steps) to 73 s (63 atoms, spin-polarised, 5 steps) on 16 vCPUs (Intel Xeon), summing to 3.4 min.", "r²SCAN single point, 8 runs (63 atoms): from 12 s (9 k-points) to 2.7 min (9 k-points, spin-polarised) on 16 vCPUs, summing to 12 min.", "r²SCAN single point, 2 runs (8 atoms): 12 s (72 k-points) and 17 s (128 k-points) on 4 vCPUs (Intel Xeon).", "Together these used 4.5 vCPU-hours.", "Its runs, timed or not, include those on the perfect crystal, but not any shared ones behind its element's energy."]}}